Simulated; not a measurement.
{"formula": "Fe3Rh5", "space_group": "Cmmm", "property": "magnetic moments under pressure", "method": {"name": "r²SCAN, from cells of slightly less and more volume with the shape and atoms relaxed, at 0 K", "program": "dft", "known_error": "In our tests of r²SCAN on three strongly magnetic metals, the net moment's fall with pressure was within 12% of the measured one in two of them, but three times too small in YFe₂, and in 29 crystals whose d ln m/d ln V was 1 or more, another meta-GGA found no magnetic order in half, and typically differed by a factor of two in the rest."}, "notes": ["The remaining notes are on the crystal's structure and ground state.", "r²SCAN puts the magnetic metals Cr, Fe and Co too low in energy beside many of their compounds, so one that has been made can seem unstable, most of all where that element is among its competing phases.", "r²SCAN can give a metal moments that are too large, or that the real one lacks, and can choose the wrong order."], "caution": "The crystal's structure or ground state is in some doubt; see the notes after the results.", "values": {"log_moment_slope_with_log_volume": 0.66, "hydrostatic_bulk_modulus_GPa": 220}, "structure": {"cell": {"a": 6.863, "b": 7.96, "c": 3.96}, "sites": [["Fe", "2a", 0, 0, 0], ["Fe", "4j", 0, 0.2768, 0.5], ["Rh", "2b", 0.5, 0, 0], ["Rh", "4e", 0.25, 0.25, 0], ["Rh", "4h", 0.2197, 0, 0.5]], "relaxed_in": "r²SCAN", "starting_structure": "a calculated one from the Alexandria database"}, "ground_state": {"method": "r²SCAN", "program": "dft", "energy_above_hull_meV_per_atom": 62, "magnetic_order": "ferromagnetic", "kind_of_order_is_decided_in_this_method": false}, "notes_on_the_results": {"notes": ["With 2% less and more volume (steps of 0.02 in ln V), and the shape and atoms relaxed, in the same magnetic order, the pressure changes by +4.61 and −4.19 GPa, which is a bulk modulus of 220 GPa. Each 1% of volume changes a by 0.19%, b by 0.40% and c by 0.41%.", "The integral of the spin density's size, which is 1.79 μB per atom, changes by −1.32% when squeezed and by +1.30% when stretched, so d ln m/d ln V is 0.66. The net moment changes by −0.151 and +0.148 μB per formula unit.", "The remaining notes are on the crystal's structure and ground state.", "The search of magnetic orders also led to another form, with space group Amm2 and 13.56 Å³ per atom, which is 6 meV per atom lower, and which the energy above the hull doesn't count.", "The magnetic order is undecided, since the lowest states are too close to rank with confidence.", "The ground state leaves out spin–orbit coupling, which is strong on Rh, and can change or remove the moments, and with them the order and any gap."]}, "run_times": {"this_property": ["r²SCAN relaxation in a fixed cell, 6 runs (8 atoms, 784 k-points, spin-polarised): from 24 s (1 step) to 43 s (3 steps) on 16 vCPUs, summing to 3.3 min."]}}